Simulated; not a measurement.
{"formula": "Cs4BeBi2", "space_group": "R-3m", "property": "orbital make-up of the electronic states", "method": {"name": "r²SCAN+rVV10, with Löwdin's projections of the states", "program": "our DFT code", "known_error": "In our tests on 61 crystals, our DFT code and VASP agreed within 0.05 eV on a centre and 1 point on a share nine times in ten, but another choice of orbitals often changes a share by 10 to 60% of itself, and typically moves a centre by 0.1 eV, or by 0.3 for an early metal's d and 0.7 for a metal's p."}, "notes": ["Our DFT code projects the states on free atoms' orbitals, made orthogonal by Löwdin's method, and our own script averages over energy, so counts and shares are approximate.", "A shell's centre is the mean energy of the middle 80% of its filled states, over all its element's atoms, and its marks are the means around their 10% and 90% points. Its count includes its share of the bonds, so a formally empty shell has one too.", "Energies are from the valence-band top, and states are counted down to −17 eV. A shell may have gaps between its marks, so its centre is a mean and needn't be a level. Weight in a distant band can pull a mark far out, and the centre too.", "The shares of the highest filled and the lowest empty state are means over any states that are degenerate with them. Those within 0.3 eV can differ, since a flatter band nearby can outweigh that state.", "The empty d shell of Cs isn't projected on, so the other atoms' shares take in part of that weight.", "These states are calculated without spin–orbit coupling, which would split Bi 6p and Cs 5p.", "The remaining notes are on the crystal's structure and ground state.", "Without spin–orbit coupling, the gap in r²SCAN+rVV10 of a compound of Pb, Bi or Po can be far wider than the real one, as it is in PbTe and Bi₂Te₃.", "With spin–orbit coupling a gap in r²SCAN+rVV10 is usually too narrow, so it needn't be nearer the real one than the gap without."], "caution": "Some of these results are doubtful; see the notes after them.", "structure": {"cell": {"a": 6.458, "c": 29.758}, "sites": [["Cs", "6c", 0, 0, 0.2077], ["Cs", "6c", 0, 0, 0.3625], ["Be", "3a", 0, 0, 0], ["Bi", "6c", 0, 0, 0.0785]], "relaxed_in": "r²SCAN+rVV10", "starting_structure": "a calculated one from the Alexandria database"}, "values": {"filled_shells": {"Cs 5p": {"electrons_per_atom": 6.0, "centre_eV": -9.59, "lower_mark_eV": -10.0, "upper_mark_eV": -9.2}, "Bi 6s": {"electrons_per_atom": 1.7, "centre_eV": -9.48, "lower_mark_eV": -10.3, "upper_mark_eV": -7.9}, "Bi 6p": {"electrons_per_atom": 4.3, "centre_eV": -0.75, "lower_mark_eV": -2.3, "upper_mark_eV": -0.2}}, "shares_within_0.3_eV_of_the_valence_band_top_percent": {"Bi 6p": 89, "the rest": 11}, "shares_within_0.3_eV_of_the_conduction_band_bottom_percent": {"Bi 6s": 16, "Bi 6p": 2, "the rest": 82}, "shares_of_the_highest_filled_state_percent": {"Bi 6p": 93, "the rest": 7}, "shares_of_the_lowest_empty_state_percent": {"Bi 6s": 18, "the rest": 82}}, "ground_state": {"method": "r²SCAN+rVV10", "program": "our DFT code", "energy_above_hull_meV_per_atom": 45, "magnetic_order": "none"}, "notes_on_the_results": {"notes": ["The highest energy at which Cs 5p holds most of the states is −8.92 eV, and the next band begins 6.30 eV above that.", "The rest of the states lies in shells that aren't named, such as most elements' outer s, or in no orbital, as between the atoms. At the conduction-band bottom it is so large that the named shells are a poor description. Most metals' empty p shells aren't projected on, so their neighbours' counts and shares take in part of that weight."]}, "run_times": {"this_property": ["Our DFT code, r²SCAN+rVV10 single point with density of states (7 atoms, 5×5×5 k-mesh, 10×10×10 k-mesh for the density of states): 15 s on 16 vCPUs (AMD EPYC)."]}}